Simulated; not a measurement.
{"title": "the dangling bond of (*Ge)₂(*GeH)Ge• taking F from CH₃F, on Ge(100)-(2×1), with one H on each dimer atom", "sort": "a dangling bond's halogenation", "process": "chemical etching, by neutral molecules or atoms in a vacuum, with no ions, light or solvent", "equation": "(*Ge)₂(*GeH)Ge• + CH₃F(g) → (*Ge)₂(*GeH)GeF + CH₃(g)", "notation": "A star marks an atom that is bound to the rest of the solid, a dot a dangling bond, and (g) one molecule or atom in the gas.", "surface": "Ge(100)-(2×1), with one H on each dimer atom. On the reacting Ge atom, H was taken off, which leaves a dangling bond.", "molecules": ["CH₃F, fluoromethane"], "series": [{"series": "A dangling bond takes a halogen from a molecule (the surface: Ge(100)-(2×1), with one H on each dimer atom; the site: 1; the atom's end groups: none; the atom's bonds to the solid: 3)", "what_changes": "the etchant", "here": "CH₃F"}, {"series": "A dangling bond takes a halogen from a molecule (the etchant: CH₃F; the atom's end groups: none; the atom's bonds to the solid: 3)", "what_changes": "the surface and its site", "here": "Ge(100)-(2×1), with one H on each dimer atom; site 1; (*Ge)₂(*GeH)Ge"}], "method": {"slab": "The slab was cut from the bulk crystal, with 7 atomic layers and an H-capped back. The lowest 2 layers and their H are held. For this record DFT relaxed all but the 32 held atoms of the slab's 79 (Ge₅₆H₂₃), in a periodic cell of 11.31 by 11.31 Å at 90° (1.28 nm²) that is 27.5 Å high. The cell's sides and the held atoms' places were set beforehand, with our DFT code, another plane-wave PAW code.", "dft": "Plane-wave PAW DFT in VASP 6.6.1, with a cutoff of 500 eV, a 2×2 mesh of k-points shifted from Γ by 0.5 and 0.5 of a step, Gaussian smearing of 0.01 eV and a dipole correction. Each gas is one molecule in a box, at the same cutoff. The PAW datasets are VASP's C_GW_new, F_GW_new, Ge_GW, Ge_d and H_GW, whose projectors are applied in real space on slabs. Of an element's two, the one with the d shell as valence is for its atoms in the bonds that the search named, those that leave, those bound to N, O or F before the step, and a gas's. Structures were converged on r²SCAN+rVV10's own forces, to 0.045 eV/Å unless a doubt says otherwise, by our optimiser, in which a learned potential only chooses the next point. Each energy is then a single point from a fresh start, with its total moment held at a whole number. Where a closed shell on a slab had orbitals that polarise easily, or a narrow gap, a start with opposed moments was tried too, and a triplet if that won, if the gap was narrow or, in r²SCAN+rVV10, if one atom had filled and empty levels close together. A molecule with a small gap was tried at other total moments. Other methods began from r²SCAN+rVV10's moments, and on a slab kept an open shell's total. The lowest state is given, and that search can miss a lower one. The values in HSE06-D3(BJ), rev-vdW-DF2 and RPBE are such single points on r²SCAN+rVV10's structures, and not those methods' own minima or saddles. RPBE has no dispersion term, so can put a state that dispersion binds, as it does a large adsorbed molecule, far too high. Short launches in RPBE start each run, seed its spins, and print the charges of r²SCAN+rVV10's orbitals, which they then hold still. Their energies and forces, of which VASP can warn, aren't used. HSE06's exact exchange is on VASP's coarser grid (PRECFOCK = Fast), which by an estimate puts about 1% of such cases off by 0.02 to 0.05 eV, or over 10% of a small value.", "search": "Paths were searched with the potential PET-MAD (PET-MAD-S 1.6, learned from r²SCAN without spin), with D3(BJ) added. From 1 choice of reacting atoms it relaxed 112 poses with the bonds half made, tried to climb from 18 of them to saddles, and drove the bonds from 26 other starts, and found 1 path. 3 of the lowest paths were then tried in DFT. The record gives one that runs downhill from the gas if there is one, and otherwise the lowest, preferring those without side reactions. Each saddle has a negative curvature in DFT, and was followed down on both sides. A lower path, or another reaction altogether, may exist. Any barrier between the gas and the path's start wasn't searched for in DFT. Beside those counts, a second search from 40 new starts, with another learned potential, offered DFT two further paths. The path that is given came from it. The lowest product was also sought by a second search, from new starts.", "clusters": "A value “on a cluster” is the slab's in HSE06-D3(BJ), plus the named method's less HSE06-D3(BJ)'s on CH12FGe4, which is cut from each structure around the reacting atoms, with H on its 8 cut bonds. A gas is its own cluster. Those runs are PySCF's, all-electron and scalar-relativistic (X2C), with density fitting and no counterpoise correction. The functionals are in x2c-TZVPPall with added diffuse functions, and the VV10 and rVV10 terms are evaluated on densities that were converged without them. CCSD(T) is on restricted Hartree–Fock orbitals in x2c-TZVPPall, with a frozen core, and without the empty natural orbitals that MP2 and HSE06 hardly fill. MP2 adds those orbitals and the step to x2c-QZVPPall with diffuse functions, without extrapolating. Whatever the cluster leaves out, such as most of a molecule's binding by dispersion, stays the hybrid's. As a test of the cut, the change from r²SCAN+rVV10 to HSE06-D3(BJ) in the barrier differs by 0.00 eV between cluster and slab, or 0% of that value. In six steps of deposition, ωB97M-V's values on a cluster lay a mean 0.07 eV (6%) from its values on the whole slab in our DFT code, mostly binding more, and 0.19 eV (25%) for one adsorption.", "zero_point_terms": "They are harmonic, from the vibrations of 10 atoms at and around the reacting bonds, with all the others held. DFT's are from central differences of 0.03 Å, which soften the turning of an X–H, so that a free H₂'s or HF's reads up to about 200i cm⁻¹. "}, "known_errors": ["For five abstractions of H from silanes and germane by H or Br atoms in the gas, whose measured activation energies are 0.03 to 0.22 eV, r²SCAN+rVV10 and HSE06-D3(BJ) gave no barrier, and CCSD(T) on r²SCAN+rVV10's paths was 67% too low, so all missed our mark. These checks, and any counts of repeated searches, are from calculations in our DFT code, another code. The quickest 26 of 28 steps that were searched afresh in both codes had the same sort of outcome, though in one a search found only a part of the path. Their r²SCAN+rVV10 barriers and other energies differed by a mean 0.018 eV (under 2%), and by at most 0.05 eV but for two reaction energies (0.13 and 0.28 eV), whose searches probably found different products. The other 2 weren't compared.", "In a random 44 steps with a whole barrier, a harder search from another seed moved that by a mean 0.04 eV (3%), and lowered no highest saddle by over 0.05 eV, but in two it found only a barrier 0.3 or 0.5 eV (5 or 48%) higher. Of eight with a partial or stray path, it lowered one by 1.05 eV (75% of those barriers' mean). Of 11 with no barrier, it gave a saddle in one. ", "Energies are electronic ones, extrapolated to no smearing, with no zero-point, thermal or entropy terms and no spin–orbit coupling. They hold for this slab and coverage, and the slab's size wasn't varied for this case."], "doubts": ["Semilocal DFT spreads an unpaired electron too widely, which usually lowers a radical's barriers, and can remove them."], "reacting_bonds": {"mechanism_searched": "The reacting Ge atom takes F from the molecule, whose rest leaves as a radical. Its taking H instead wasn't searched, and may be easier.", "site_and_mechanism": "directly", "bonds_to_form": ["Ge49–F84"], "bonds_to_break": ["F84–C80"]}, "outcome": "One saddle was found on the path.", "values": [{"quantity": "barrier", "definition": "The energy of the saddle less that of the path's start.", "eV": {"r²SCAN+rVV10": 1.04, "CCSD(T) on a cluster": 1.47, "HSE06-D3(BJ)": 1.26, "rev-vdW-DF2": 0.91, "RPBE": 0.82, "ωB97M-V on a cluster": 1.43}, "agreement": "The slab's 3 methods with dispersion span 0.35 eV, or 34% of r²SCAN+rVV10's value.", "zero_point_term_to_add_eV": {"r²SCAN+rVV10": -0.11}}, {"quantity": "saddle's energy from the gas", "definition": "The energy of the saddle less that of the reactants apart. It's negative where the saddle lies below the gas's level.", "eV": {"r²SCAN+rVV10": 0.82, "CCSD(T) on a cluster": 1.26, "HSE06-D3(BJ)": 1.06, "rev-vdW-DF2": 0.71, "RPBE": 0.96, "ωB97M-V on a cluster": 1.22}, "agreement": "The slab's 3 methods with dispersion agree on the sign, and span 0.35 eV, or 43% of r²SCAN+rVV10's value. RPBE, without dispersion, has the same sign as r²SCAN+rVV10.", "zero_point_term_to_add_eV": {"r²SCAN+rVV10": -0.09}}, {"quantity": "reverse barrier", "definition": "The energy of the saddle less that of the path's end.", "eV": {"r²SCAN+rVV10": 1.06, "CCSD(T) on a cluster": 1.42, "HSE06-D3(BJ)": 1.13, "rev-vdW-DF2": 0.67, "RPBE": 0.58, "ωB97M-V on a cluster": 1.32}, "agreement": "The slab's 3 methods with dispersion span 0.46 eV, or 43% of r²SCAN+rVV10's value.", "zero_point_term_to_add_eV": {"r²SCAN+rVV10": 0.06}}, {"quantity": "largest rise", "definition": "Each method's own largest rise from one state to a later one, between the reactants and the products, among the states that it calculated. In r²SCAN+rVV10 it's from the path's start to the saddle.", "eV": {"r²SCAN+rVV10": 1.04, "CCSD(T) on a cluster": 1.47, "HSE06-D3(BJ)": 1.26, "rev-vdW-DF2": 0.91, "RPBE": 0.96, "ωB97M-V on a cluster": 1.43}, "agreement": "The slab's 3 methods with dispersion span 0.35 eV, or 34% of r²SCAN+rVV10's value.", "zero_point_term_to_add_eV": {"r²SCAN+rVV10": -0.11}}, {"quantity": "adsorption energy", "definition": "The energy of the path's start less that of the reactants apart. It's negative where the gas binds, before it reacts. Only places near the reacting sites were searched.", "eV": {"r²SCAN+rVV10": -0.23, "CCSD(T) on a cluster": -0.2, "HSE06-D3(BJ)": -0.21, "rev-vdW-DF2": -0.2, "RPBE": 0.14, "ωB97M-V on a cluster": -0.21}, "agreement": "The slab's 3 methods with dispersion agree on the sign, and span 0.03 eV, or 13% of r²SCAN+rVV10's value. RPBE, without dispersion, has the opposite sign to r²SCAN+rVV10.", "zero_point_term_to_add_eV": {"r²SCAN+rVV10": 0.02}}, {"quantity": "reaction energy", "definition": "The energy of the products apart less that of the reactants apart. It's negative where the step releases energy. The surface after was relaxed from this path's end, and may not be in its lowest form.", "eV": {"r²SCAN+rVV10": -0.08, "CCSD(T) on a cluster": 0.02, "HSE06-D3(BJ)": 0.13, "rev-vdW-DF2": 0.21, "RPBE": 0.17, "ωB97M-V on a cluster": 0.09}, "agreement": "The slab's 3 methods with dispersion disagree on the sign, and span 0.29 eV. RPBE, without dispersion, has the opposite sign to r²SCAN+rVV10. ωB97M-V on a cluster has the opposite sign to r²SCAN+rVV10.", "zero_point_term_to_add_eV": {"r²SCAN+rVV10": -0.19}}, {"quantity": "reaction energy before anything leaves", "definition": "The energy of the path's end less that of the reactants apart.", "eV": {"r²SCAN+rVV10": -0.24, "CCSD(T) on a cluster": -0.15, "HSE06-D3(BJ)": -0.07, "rev-vdW-DF2": 0.04, "RPBE": 0.39, "ωB97M-V on a cluster": -0.1}, "agreement": "The slab's 3 methods with dispersion disagree on the sign, and span 0.28 eV, or 117% of r²SCAN+rVV10's value. RPBE, without dispersion, has the opposite sign to r²SCAN+rVV10.", "zero_point_term_to_add_eV": {"r²SCAN+rVV10": -0.15}}, {"quantity": "desorption energy of what leaves", "definition": "The energy of the products apart less that of the path's end. It includes the surface's relaxation afterwards, and no barrier to it was searched for.", "eV": {"r²SCAN+rVV10": 0.16, "CCSD(T) on a cluster": 0.18, "HSE06-D3(BJ)": 0.2, "rev-vdW-DF2": 0.17, "RPBE": -0.21, "ωB97M-V on a cluster": 0.19}, "agreement": "The slab's 3 methods with dispersion agree on the sign, and span 0.04 eV, or 25% of r²SCAN+rVV10's value. RPBE, without dispersion, has the opposite sign to r²SCAN+rVV10.", "zero_point_term_to_add_eV": {"r²SCAN+rVV10": -0.05}}], "rate_constants": {"about": "log₁₀ of rates in s⁻¹ over one saddle at one site, by harmonic transition-state theory. Each takes its method's energies, and r²SCAN+rVV10's quantum vibrations of the atoms that the zero-point terms cover, with those under 50 cm⁻¹ raised to that. The spread is that of the methods with dispersion. It isn't the whole error, since tunnelling, other paths, anharmonic motion and the other atoms' entropy are left out. None is given where a barrier is too low for the theory, or from a molecule that the method binds by under 3kT. They haven't been checked against measurements, and aren't rates of growth or etching.", "tables": [{"of": "From the gas over the saddle. It's for a free site and an ideal gas at 1 Torr, and holds while adsorbed molecules mostly desorb again. None is given where they would mostly fill the site.", "rates": [{"celsius": 25, "log10_per_second": {"r²SCAN+rVV10": -9.3, "CCSD(T) on a cluster": -16.9, "HSE06-D3(BJ)": -13.4, "rev-vdW-DF2": -7.5, "RPBE": -11.8, "ωB97M-V on a cluster": -16.1}, "spread_in_decades": 9.4}, {"celsius": 250, "log10_per_second": {"r²SCAN+rVV10": -3.5, "CCSD(T) on a cluster": -7.8, "HSE06-D3(BJ)": -5.8, "rev-vdW-DF2": -2.4, "RPBE": -4.9, "ωB97M-V on a cluster": -7.3}, "spread_in_decades": 5.4}, {"celsius": 600, "log10_per_second": {"r²SCAN+rVV10": -0.1, "CCSD(T) on a cluster": -2.7, "HSE06-D3(BJ)": -1.5, "rev-vdW-DF2": 0.5, "RPBE": -0.9, "ωB97M-V on a cluster": -2.4}, "spread_in_decades": 3.2}]}, {"of": "From the path's start over the saddle. The molecule can desorb instead, so this doesn't rank gases by how readily they react.", "rates": [{"celsius": 25, "log10_per_second": {"r²SCAN+rVV10": -3.4, "CCSD(T) on a cluster": -10.6, "HSE06-D3(BJ)": -7.1, "rev-vdW-DF2": -1.2, "RPBE": null, "ωB97M-V on a cluster": -9.9}, "spread_in_decades": 9.4}, {"celsius": 250, "log10_per_second": {"r²SCAN+rVV10": 3.6, "CCSD(T) on a cluster": -0.5, "HSE06-D3(BJ)": 1.5, "rev-vdW-DF2": 4.9, "RPBE": null, "ωB97M-V on a cluster": -0.1}, "spread_in_decades": 5.4}]}, {"of": "Backwards from the path's end over the saddle. The molecule can desorb instead, so this doesn't rank gases by how readily they react.", "rates": [{"celsius": 25, "log10_per_second": {"r²SCAN+rVV10": -6.1, "CCSD(T) on a cluster": -12.2, "HSE06-D3(BJ)": -7.3, "rev-vdW-DF2": 0.4, "RPBE": null, "ωB97M-V on a cluster": -10.6}, "spread_in_decades": 12.6}, {"celsius": 250, "log10_per_second": {"r²SCAN+rVV10": null, "CCSD(T) on a cluster": null, "HSE06-D3(BJ)": 1.2, "rev-vdW-DF2": null, "RPBE": null, "ωB97M-V on a cluster": -0.6}}]}]}, "notes": ["A separate search over sites and conformers found no product of this equation alone that lies more than 0.05 eV below this path's."], "states": {"about": "All of these are r²SCAN+rVV10's, unless a key names another method. An atom's number is its place in the cell, and a bonded neighbour is any atom within about 1.3 times the sum of the covalent radii, which at a saddle can be a mere contact. Energies count from the surface before the step, with any arriving gas far away. An imaginary wavenumber is from DFT's curvature along a direction that the optimiser's model gave, so its size is roughly a lower limit. Stiff vibrations are the harmonic ones above 1300 cm⁻¹, of the atoms around the reacting bonds alone. An atom's moment is that within its Voronoi cell. A slab's gap and edges are those of the whole thin slab at its k-points, surface states and underside included, so they aren't the material's own. Those points omit Γ, so they can overstate even the slab's gap, and serve only to compare states. Where a molecule has no bound empty level, its LUMO is a state of its box. The dipole is the whole cell's, and is positive where its positive end is on top. Bader's charges are left out where their basins were doubtful, and on a slab with covalent bonds between like atoms, where their signs can mislead. Hirshfeld's are on another scale, and are usually several times smaller. ", "in_order": [{"state": "the surface before the step", "is": "a minimum", "stiff_vibrations_per_cm": [2075], "bonded_neighbours_Å": {"Ge49": "Ge41 2.46, Ge42 2.46, Ge52 2.52"}, "hirshfeld_charges_e": {"Ge49": 0.01}, "moments_muB": {"cell": 1.0, "Ge49": 0.58}, "gap_eV": {"r²SCAN+rVV10": 0.75, "HSE06-D3(BJ)": 1.09}, "band_edges_from_the_vacuum_eV": {"r²SCAN+rVV10": {"highest_filled": -4.93, "lowest_empty": -4.18}, "HSE06-D3(BJ)": {"highest_filled": -5.11, "lowest_empty": -4.02}}, "dipole_e_Å": -0.04}, {"state": "the arriving gas", "is": "a molecule of CH₃F", "lengths_Å": {"F84–C80": 1.39}, "stiff_vibrations_per_cm": [1467, 1481, 1483, 3018, 3108, 3110], "bonded_neighbours_Å": {"C80": "H83 1.09, H81 1.09, H82 1.09, F84 1.39", "F84": "C80 1.39"}, "hirshfeld_charges_e": {"C80": 0.0, "F84": -0.14}, "homo_lumo_gap_eV": {"r²SCAN+rVV10": 8.3, "HSE06-D3(BJ)": 9.04}}, {"state": "the path's start", "is": "a minimum", "energy_eV": -0.23, "lengths_Å": {"Ge49–F84": 3.72, "F84–C80": 1.4}, "stiff_vibrations_per_cm": [1462, 1472, 1476, 2066, 3022, 3116, 3119], "bonded_neighbours_Å": {"Ge49": "Ge41 2.45, Ge42 2.46, Ge52 2.52", "C80": "H81 1.09, H82 1.09, H83 1.09, F84 1.40", "F84": "C80 1.40"}, "hirshfeld_charges_e": {"Ge49": 0.02, "C80": 0.0, "F84": -0.1}, "moments_muB": {"cell": 1.0, "Ge49": 0.57}, "gap_eV": {"r²SCAN+rVV10": 0.71, "HSE06-D3(BJ)": 1.05}, "dipole_e_Å": 0.23}, {"state": "the saddle", "is": "a saddle", "energy_eV": 0.82, "lengths_Å": {"Ge49–F84": 2.04, "F84–C80": 1.77}, "angles_deg": {"C80–F84–Ge49": 167}, "imaginary_wavenumber_per_cm": 644, "stiff_vibrations_per_cm": [1417, 1417, 2072, 3100, 3267, 3269], "bonded_neighbours_Å": {"Ge49": "F84 2.04, Ge41 2.45, Ge42 2.46, Ge52 2.53", "C80": "H82 1.08, H81 1.08, H83 1.08, F84 1.77", "F84": "C80 1.77, Ge49 2.04"}, "hirshfeld_charges_e": {"Ge49": 0.11, "C80": -0.03, "F84": -0.17}, "moments_muB": {"cell": 1.0, "C80": 0.31, "Ge49": 0.25}, "gap_eV": {"r²SCAN+rVV10": 0.69, "HSE06-D3(BJ)": 0.91}, "dipole_e_Å": 0.18}, {"state": "the path's end", "is": "a minimum", "energy_eV": -0.24, "lengths_Å": {"Ge49–F84": 1.77, "F84–C80": 3.1}, "stiff_vibrations_per_cm": [1374, 1387, 2087, 3095, 3280, 3289], "bonded_neighbours_Å": {"Ge49": "F84 1.77, Ge42 2.45, Ge41 2.46, Ge52 2.50", "C80": "H82 1.08, H83 1.08, H81 1.08", "F84": "Ge49 1.77"}, "hirshfeld_charges_e": {"Ge49": 0.19, "C80": -0.11, "F84": -0.24}, "moments_muB": {"cell": 1.0, "C80": 0.7}, "gap_eV": {"r²SCAN+rVV10": 1.39, "HSE06-D3(BJ)": 1.75}, "dipole_e_Å": -0.21}, {"state": "the surface after the step", "is": "a minimum", "lengths_Å": {"Ge49–F84": 1.77}, "stiff_vibrations_per_cm": [2090], "bonded_neighbours_Å": {"Ge49": "F84 1.77, Ge42 2.45, Ge41 2.45, Ge52 2.51", "F84": "Ge49 1.77"}, "hirshfeld_charges_e": {"Ge49": 0.18, "F84": -0.26}, "gap_eV": {"r²SCAN+rVV10": 1.39, "HSE06-D3(BJ)": 1.75}, "band_edges_from_the_vacuum_eV": {"r²SCAN+rVV10": {"highest_filled": -5.22, "lowest_empty": -3.83}, "HSE06-D3(BJ)": {"highest_filled": -5.42, "lowest_empty": -3.66}}, "dipole_e_Å": -0.24}, {"state": "the leaving gas", "is": "a molecule of CH₃", "stiff_vibrations_per_cm": [1394, 1396, 3105, 3289, 3291], "bonded_neighbours_Å": {"C80": "H83 1.08, H82 1.08, H81 1.08"}, "hirshfeld_charges_e": {"C80": -0.12}, "moments_muB": {"molecule": 1.0, "C80": 0.74}, "homo_lumo_gap_eV": {"r²SCAN+rVV10": 3.83, "HSE06-D3(BJ)": 4.4}}]}, "structures": {"about": "Positions in Å of the reacting groups and the atoms that hold them, with the vacuum along +z. The minima and saddles are r²SCAN+rVV10's. The slab is periodic in its plane, so two bonded atoms may be printed a cell apart.", "the path's start": "Ge41 4.33 4.18 14.05; Ge42 7.14 6.99 14.02; Ge49 6.20 5.13 15.33; Ge52 7.98 3.34 15.28; C80 2.60 5.93 17.94; H81 3.46 6.54 18.24; H82 2.58 5.00 18.50; H83 1.68 6.49 18.09; F84 2.73 5.64 16.58", "the saddle": "Ge41 4.32 4.17 14.02; Ge42 7.14 7.00 14.03; Ge49 6.17 5.13 15.30; Ge52 7.96 3.35 15.30; C80 4.43 6.44 18.40; H81 4.73 7.48 18.36; H82 4.80 5.85 19.23; H83 3.43 6.21 18.05; F84 5.40 5.77 17.08", "the path's end": "Ge41 4.28 4.16 14.09; Ge42 7.16 7.02 14.00; Ge49 6.24 5.11 15.23; Ge52 7.99 3.32 15.28; C80 2.86 5.37 17.16; H81 2.87 6.40 16.83; H82 3.73 4.97 17.66; H83 1.95 4.80 17.10; F84 5.95 5.57 16.92"}, "run_times": ["search for the step's paths with the learned potential PET-MAD and D3(BJ) (84 atoms): 2,452 s on 16 vCPUs (AMD EPYC).", "starts for a second search with the learned potential PET-MAD and D3(BJ) (84 atoms): 236 s on 8 vCPUs (AMD EPYC).", "searches for saddles and their ends with a learned potential, and not DFT (84 atoms): 25 s on one shared H100.", "single points on a second search's paths with the learned potential PET-MAD and D3(BJ) (84 atoms): 67 s on 4 vCPUs (AMD EPYC).", "search for the lowest product with the learned potential PET-MAD and D3(BJ) (84 atoms): 140 s on 16 vCPUs (AMD EPYC).", "first guesses at the step's saddles with the learned potential PET-MAD and D3(BJ) (84 atoms): 341 s on 16 vCPUs (AMD EPYC).", "relaxations with a learned potential, and not DFT (80 atoms): 16 s on one shared H100.", "checks of the proposed structures with the learned potential PET-MAD and D3(BJ) (84 atoms): 40 s on 8 vCPUs (AMD EPYC).", "single points of a molecule or a capped cluster in HSE06-D3(BJ), ωB97M-V, r²SCAN+rVV10, in a triple-zeta basis, in PySCF, 7 runs (4 to 18 atoms): 17 to 391 s each on 8 vCPUs (AMD EPYC, Intel Xeon).", "CCSD(T) of a molecule or a capped cluster in a triple-zeta basis, with MP2 in a quadruple-zeta one, in PySCF, 2 runs (13 to 14 atoms): 530 to 1,801 s each on 16 vCPUs (AMD EPYC, Intel Xeon).", "CCSD(T) of a molecule or a capped cluster in a triple-zeta basis, with MP2 in a quadruple-zeta one, in PySCF, 2 runs (4 to 5 atoms): 13 to 16 s each on 8 vCPUs (AMD EPYC, Intel Xeon).", "CCSD(T) of a molecule or a capped cluster in a triple-zeta basis, with MP2 in a quadruple-zeta one, in PySCF, 3 runs (18 atoms): 4,536 to 4,577 s each on 32 vCPUs (Intel Xeon)."]}